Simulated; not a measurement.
{"formula": "MnFe", "space_group": "Pmmn", "property": "relaxed structure and formation energy", "method": {"name": "r²SCAN", "program": "dft", "known_error": "On magnetic metals in our tests, it missed measured formation enthalpies by 0.08 eV per atom and volumes by 2% on average. Its competing phases and elements may have used any of our builds. Put on one zero, their energies agreed within 0.13 meV per atom in nine of ten, but about one magnetic run in fifty ended in another state."}, "notes": ["A learned potential took the relaxation's first steps, and DFT finished it. No distortion of lower symmetry was looked for, except any that an order of spins or orbitals brings, so the crystal may be unstable against one.", "The hull is built from a list of measured and predicted phases of these elements, in the same method. Most of those were relaxed by a learned potential and then loosely by DFT, which in a few left the potential's cell as it was.", "In our tests the cohesive energies of 22 transition metals missed by 0.4 eV per atom on average, and a compound carries its elements' errors in proportion.", "The states at the Fermi level are averaged over about 0.1 eV.", "The formation energy is relative to antiferromagnetic δ-Mn (lower in r²SCAN than its usual form) and ferromagnetic bcc Fe.", "r²SCAN puts the magnetic metals Cr, Fe and Co too low in energy beside many of their compounds, so one that has been made can seem unstable, most of all where that element is among its competing phases. In our tests, the formation energies of CoSb, Co₂P, Zr₂Co, HfCo₂, FeGe, FeSi and Cr₃Si lay about 0.1 to 0.2 eV per atom above measured ones, but those of Pt's alloys with Cr or Fe (CrPt₃, FePt, FePt₃ and Fe₃Pt) lay about as far below.", "r²SCAN can give a metal moments that are too large, or that the real one lacks, and can choose the wrong order.", "r²SCAN's large moments on Mn made several metals' volumes over 5% too large in our tests."], "caution": "Some of these results are doubtful; see the notes after them.", "values": {"formation_energy_eV_per_atom": 0.048, "energy_above_hull_meV_per_atom": 48, "cohesive_energy_eV_per_atom": 3.9, "band_gap_eV": 0.0, "states_at_fermi_level_per_eV_per_atom": 0.41, "unenhanced_sommerfeld_coefficient_mJ_per_K2_per_mol_of_atoms": 0.96, "density_g_per_cm3": 7.32, "volume_Å3_per_atom": 12.57, "magnetic_order": "antiferromagnetic", "kind_of_order_is_decided_in_this_method": true, "net_moment_μB_per_formula_unit": 0.0, "dimensions_of_bonding": 3, "is_polar": false, "nearest_neighbours_Å": {"Fe–Fe": 2.5, "Mn–Mn": 2.5}, "neighbours": {"Mn": "6 Mn (4 at 2.50 and 2 at 3.02 Å) and 8 Fe at 2.53 to 2.97 Å", "Fe": "4 Fe at 2.50 Å and 8 Mn at 2.53 to 2.97 Å"}, "lowest_mixture_of_other_formulas": [{"formula": "Fe", "share_of_atoms": 0.5}, {"formula": "Mn", "share_of_atoms": 0.5}], "energy_above_that_mixture_meV_per_atom": 48}, "structure": {"origin_choice": 2, "cell": {"a": 3.023, "b": 3.972, "c": 4.188}, "sites": [["Mn", "2a", 0.25, 0.25, 0.02], ["Fe", "2b", 0.25, 0.75, 0.4942]], "relaxed_in": "r²SCAN", "before_relaxation": {"source": "a calculated one from the Alexandria database", "space_group": "Pmmn", "origin_choice": 2, "cell": {"a": 2.476, "b": 3.932, "c": 4.288}, "sites": [["Mn", "2a", 0.25, 0.25, 0.0866], ["Fe", "2b", 0.25, 0.75, 0.4194]]}}, "notes_on_the_results": {"notes": ["The crystal's relaxation moved far from the starting structure.", "Another structure of this formula, one from the Materials Project in space group P4/mmm, lies 67 meV per atom above the crystal."]}, "run_times": {"relaxation_and_ground_state": ["The learned potential PET-OMat, first guess at the structure, which DFT may not use (4 atoms): 8 s on 4 vCPUs (AMD EPYC).", "r²SCAN single point (4 atoms, 224 k-points, spin-polarised): 51 s on 4 vCPUs (AMD EPYC).", "r²SCAN relaxation, 22 runs (spin-polarised): from 7 s (4 atoms, 784 k-points, 4 steps) to 42 s (8 atoms, 880 k-points, 9 steps) on 16 vCPUs (AMD EPYC), summing to 8.2 min.", "r²SCAN single point, 38 runs: from 7 s (4 atoms, 896 k-points, light settings) to 24 s (8 atoms, 486 k-points, spin-polarised, light settings) on 4 vCPUs (AMD EPYC), summing to 8.5 min.", "r²SCAN single point, 4 runs (8 atoms, spin-polarised): from 8 s (512 k-points, light settings) to 21 s (2,250 k-points) on 16 vCPUs (AMD EPYC), summing to 52 s.", "r²SCAN single point with band energies (8 atoms, 2,250 k-points, bands at 371 k-points, spin-polarised): 17 s on 16 vCPUs (AMD EPYC).", "Together these used 3.1 vCPU-hours."]}}